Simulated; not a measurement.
{"formula": "KHgSbS3", "space_group": "C2/c", "property": "relaxed structure and formation energy", "method": {"name": "r²SCAN+rVV10", "program": "dft", "known_error": "On compounds with a large volume per atom in our tests, it missed measured formation enthalpies by 0.06 eV per atom and volumes by 1.7% on average. Its competing phases and elements may have used any of our builds. Put on one zero, their energies agreed within 0.13 meV per atom in nine of ten, but about one magnetic run in fifty ended in another state."}, "notes": ["A learned potential took the relaxation's first steps, and DFT finished it. No distortion of lower symmetry was looked for, except any that an order of spins or orbitals brings, so the crystal may be unstable against one.", "The values with spin–orbit coupling rest on a further run, with no atom moved. All the others leave it out.", "The hull is built from a list of measured and predicted phases of these elements, in the same method. Most of those were relaxed by a learned potential and then loosely by DFT, which in a few left the potential's cell as it was.", "A label such as Hg1 counts that element's sites, in the structure's order.", "Our list of phases has no other structure of this formula, so none was compared.", "The gap in r²SCAN+rVV10 is typically 20 to 30% too narrow, by our tests."], "values": {"formation_energy_eV_per_atom": -0.659, "energy_above_hull_meV_per_atom": 1, "cohesive_energy_eV_per_atom": 2.94, "band_gap_eV": 1.93, "gap_is_direct": false, "least_direct_gap_eV": 2.19, "density_g_per_cm3": 4.8, "volume_Å3_per_atom": 26.41, "magnetic_order": "none", "formation_energy_with_spin_orbit_eV_per_atom": -0.657, "band_gap_with_spin_orbit_eV": 1.91, "least_direct_gap_with_spin_orbit_eV": 2.19, "dimensions_of_bonding": 3, "is_polar": false, "nearest_neighbours_Å": {"Sb–S": 2.39, "Hg–S": 2.47, "K–S": 3.1}, "neighbours": {"K": "6 S at 3.10 to 3.33 Å", "Hg1 and Hg2": "4 S (2 at 2.47 and 2 at 2.80 to 2.81 Å, the nearest two 162° apart) [HgS₄, with angles of 93 to 162°]", "Sb": "3 S (1 at 2.39 and 2 at 2.46 Å) [SbS₃ trigonal pyramid]", "S1": "1 Sb at 2.46 Å, 1 Hg at 2.47 Å (Sb–S–Hg 106°) and 3 K (1 at 3.12, 1 at 3.22 and 1 at 3.33 Å)", "S2": "1 Sb at 2.46 Å, 1 Hg at 2.47 Å (Sb–S–Hg 105°) and 2 K at 3.17 and 3.25 Å", "S3": "1 Sb at 2.39 Å, 2 Hg at 2.80 and 2.81 Å and 1 K at 3.10 Å"}, "shortest_distances_of_other_pairs_Å": {"K–Sb": 3.77, "K–K": 3.83, "Hg–Sb": 3.92}, "lowest_mixture_of_other_formulas": [{"formula": "KSbS2", "space_group": "C2/c", "share_of_atoms": 0.667, "formation_energy_eV_per_atom": -0.869, "structure_is_from": "the Materials Project"}, {"formula": "HgS", "space_group": "P3_221", "share_of_atoms": 0.333, "formation_energy_eV_per_atom": -0.242, "structure_is_from": "the Materials Project"}], "energy_above_that_mixture_meV_per_atom": 1}, "measured": ["Measured at an unlisted temperature: a = 8.951 Å, b = 8.647 Å, c = 16.994 Å and β = 104.67° (Imafuku et al., Materials Research Bulletin 21, 493, 1986; COD 1540150). The relaxed volume is 0.4% smaller. In the measured cell, the relaxed fractional coordinates put every atom within 0.08 Å of its measured place.", "Measured: volume 26.51 Å³/atom (diffraction)."], "structure": {"cell": {"a": 9.018, "b": 8.582, "c": 16.936, "beta": 104.74}, "sites": [["K", "8f", 0.1791, 0.0677, 0.0798], ["Hg", "4e", 0, 0.3021, 0.25], ["Hg", "4e", 0, 0.8196, 0.25], ["Sb", "8f", 0.1696, 0.4175, 0.5942], ["S", "8f", 0.0287, 0.2255, 0.8972], ["S", "8f", 0.1092, 0.256, 0.3971], ["S", "8f", 0.2359, 0.4976, 0.7339]], "relaxed_in": "r²SCAN+rVV10", "before_relaxation": {"source": "a measured one from the Crystallography Open Database", "space_group": "C2/c", "cell": {"a": 8.951, "b": 8.647, "c": 16.994, "beta": 104.67}, "sites": [["K", "8f", 0.1773, 0.071, 0.0805], ["Hg", "4e", 0, 0.3098, 0.25], ["Hg", "4e", 0, 0.8283, 0.25], ["Sb", "8f", 0.171, 0.4113, 0.5956], ["S", "8f", 0.0277, 0.2225, 0.8949], ["S", "8f", 0.1072, 0.2602, 0.3947], ["S", "8f", 0.2374, 0.4929, 0.7339]]}}, "notes_on_the_results": {"notes": ["Through its 4 S, each Hg shares corners with 2 Hg (Hg–S–Hg 107°) and 4 Sb. Through its 3 S, Sb shares corners with 4 Hg. That count leaves out K.", "The formation energy is relative to bcc K, solid Hg, rhombohedral Sb and orthorhombic S₈.", "No moments survive from a start with parallel spins.", "The band gap is indirect, from the zone-boundary point k = (1, 0, 0) to Γ. The least direct gap lies at a point near k = (0, 0.33, 0). Here k is in the reciprocal axes of the conventional cell."]}, "run_times": {"relaxation_and_ground_state": ["r²SCAN+rVV10 single point, 2 runs (24 atoms): 15 s (75 k-points) and 16 s (18 k-points, spin-polarised) on 16 vCPUs (AMD EPYC).", "r²SCAN+rVV10 single point (24 atoms, 15 k-points): 17 s on 4 vCPUs (AMD EPYC).", "r²SCAN+rVV10 relaxation (24 atoms, 18 k-points, 8 steps): 27 s on 16 vCPUs (AMD EPYC).", "r²SCAN+rVV10 single point with band energies, 3 runs (24 atoms, 18 k-points): from 10 s (bands at 10 k-points) to 16 s (bands at 52 k-points) on 16 vCPUs (AMD EPYC), summing to 38 s.", "r²SCAN+rVV10+SOC single point with band energies (24 atoms, 15 k-points, bands at 14 k-points): 33 s on 16 vCPUs (AMD EPYC).", "Together these used 36 vCPU-minutes."]}}